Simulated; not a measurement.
{"formula": "AgIn5Se8", "space_group": "P-42m", "property": "point defect", "of": {"defect": "interstitial In"}, "method": {"name": "HSE06 supercell at one k-point, with the atoms held where r²SCAN+rVV10 left them after a search in PBEsol, and corrected for its size", "program": "VASP 6.6.1, with our DFT code for the band gap and the permittivities, and pydefect 0.10.1 for the correction"}, "notes": ["Charges from +3 to +1 were calculated, in a supercell of 56 atoms whose images lie 11.6 Å apart. There, at one mean-value k-point, away from Γ, VASP relaxed eleven defect structures with PBEsol, and then, with r²SCAN+rVV10, the best at each charge that the defect held. A relaxation stops, often at its first step in the second functional, once it is predicted to gain under 4 meV more in the first or 8 meV in the second, and that gain is counted. One that runs out of steps may have up to 50 meV left. The size correction (after Kumagai and Oba) uses a static permittivity of 10.4 to 11.5 by axis.", "Only its likeliest places were calculated, so a lower one may have been missed. Only the nearest neighbours are listed, so longer bonds may be left out.", "A shallow level's depth isn't the hybrid's own, since the model takes its mass and permittivity from the study in r²SCAN.", "The remaining notes are on the crystal's structure and ground state.", "A real form can lie above another if it is made at high pressure or temperature. DFT can also misrank two forms, as r²SCAN puts rutile above anatase, and hcp Co above bcc.", "r²SCAN+rVV10 puts Cu's and Ag's filled d levels too high, so such a compound's gap is typically 0.6 to 1.1 eV too narrow, and can close."], "caution": "Some of these results are doubtful; see the notes after them.", "structure": {"cell": {"a": 5.799, "c": 11.761}, "sites": [["Ag", "1a", 0, 0, 0], ["In", "1b", 0.5, 0.5, 0.5], ["In", "4m", 0, 0.5, 0.2453], ["Se", "4n", 0.225, 0.225, 0.3883], ["Se", "4n", 0.2754, 0.2754, 0.8836]], "relaxed_in": "r²SCAN+rVV10", "starting_structure": "a measured one from the Crystallography Open Database"}, "values": {"host_band_gap_eV": 1.18, "stable_charges": [3, 2, 1, 0], "further_charges_may_be_stable": true, "transition_levels": [{"charges": "+3/+2", "above_valence_band_eV": 1.04, "below_conduction_band_eV": 0.14, "kind": "shallow donor"}, {"charges": "+2/+1", "above_valence_band_eV": 1.12, "below_conduction_band_eV": 0.06, "kind": "shallow donor"}, {"charges": "+1/0", "above_valence_band_eV": 1.17, "below_conduction_band_eV": 0.02, "kind": "shallow donor"}]}, "ground_state": {"method": "r²SCAN+rVV10", "program": "our DFT code", "energy_above_hull_meV_per_atom": 6, "magnetic_order": "none"}, "notes_on_the_results": {"notes": ["VASP then ran HSE06 on two of the defect's structures and on the perfect cell, with the atoms held. Those are the states that were stable in r²SCAN or might become so, and the hybrid hasn't tested any other charge. The valence-band top is the perfect cell's highest level, moved by r²SCAN's step from its k-point to the true top, and the gap of 1.2 eV is HSE06's by our DFT code.", "As the Fermi level rises through the gap, the defect's charge goes from +3 to +2, then +1, then 0. (+3/+2) is shallow: no deeper state of its electron was found, and a hydrogen-like model with a calculated band mass of 0.14 free-electron masses binds it by roughly 0.14 eV. (+2/+1) is shallow: no deeper state of its electron was found, and a hydrogen-like model with a calculated band mass of 0.14 free-electron masses binds it by roughly 0.063 eV. (+1/0) is shallow: no supercell had that charge, and a hydrogen-like model with a calculated band mass of 0.14 free-electron masses binds it by roughly 0.016 eV. No negative state was found to be stable in the gap.", "Counting from the valence-band top, the study from r²SCAN+rVV10's energies, in the same gap, has (+3/+2) shallow, about 0.14 eV from the conduction-band bottom by a hydrogen-like model; (+2/+1) shallow, about 0.063 eV from the conduction-band bottom by a hydrogen-like model; (+1/0) shallow, about 0.016 eV from the conduction-band bottom by a hydrogen-like model.", "At a charge of +3, it has 4 Se at 2.61 Å.", "In HSE06 some of the charge is in a band at a charge of +2, so that state is left out.", "No run was made at a charge of 0, so a deeper state there isn't ruled out. No run was made at a negative charge, since the search stops where PBEsol shows no level of the defect's own for more electrons, so such a state isn't ruled out.", "These further numbers aren't settled. A state at a charge of +2 isn't counted, since some of the charge is in a band. If it is counted, then by HSE06's own states, at +3 and +2, (+3/+2) lies 0.00 eV inside the conduction band. The energy of so spread an electron depends on the cell. At its one k-point, the perfect crystal's lowest empty level lies 0.76 eV above the conduction-band bottom, and the electron gains up to 0.08 eV by exchange with itself.", "The remaining notes are on the crystal's structure and ground state.", "The crystal lies 6 meV per atom above another structure of this formula, one built by analogy with a form of AgIn₅S₈, in space group F-43m."], "on_the_method": {"known_error": "This sort of defect wasn't checked systematically, but donors' levels deeper than 0.1 eV were 0.3 eV from measured ones on average, and anion vacancies' 0.5 eV."}}, "run_times": {"this_property": ["Our DFT code, r²SCAN single point, 2 runs (14 atoms): 17 s (32 k-points) and 29 s (100 k-points) on 4 vCPUs (AMD EPYC).", "Our DFT code, r²SCAN single point with band energies (14 atoms, 64 k-points, bands at 59 k-points): 21 s on 16 vCPUs (AMD EPYC).", "Our DFT code, r²SCAN single point with band energies (14 atoms, 64 k-points, bands at 14 k-points): 31 s on 4 vCPUs (AMD EPYC).", "Our DFT code, HSE06 single point with band energies (14 atoms, 75 k-points, bands at 2 k-points): 4.1 min on 16 vCPUs (AMD EPYC).", "Our DFT code, r²SCAN single point with band energies (14 atoms, 75 k-points, bands at 4 k-points): 15 s on 4 vCPUs (AMD EPYC).", "Our DFT code, r²SCAN DFPT Γ-point phonons, permittivity and Born charges with their ground state (14 atoms, 100 k-points, 405-point k-mesh for the density and further k-points of its own for the field's response): 4.1 min on 16 vCPUs (AMD EPYC).", "pydefect, finite-size charge corrections, 15 runs: 2 to 4 s each on 4 vCPUs (AMD EPYC), summing to 35 s.", "Its runs, timed or not, include those on the perfect crystal, and the semilocal search for the defect's structures."]}}